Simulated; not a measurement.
{"formula": "In2AlMoO6", "space_group": "R3", "property": "a calculation that gave no result", "of": {"calculation": "magnetocrystalline anisotropy", "settings": {"functional": "r2SCAN", "self-consistent": false}}, "method": {"name": "magnetocrystalline anisotropy, for the crystal as relaxed in r²SCAN+U (U = 2.7 eV on Mo)", "program": "our DFT code"}, "notes": ["The remaining notes are on the crystal's structure and ground state.", "In r²SCAN+U, our DFT code puts Mo₂O₃, of which our lists have no measured sample, 0.2 eV per Mo below a mixture of Mo and MoO₂, with the metal at its fitted energy. VASP, whose U acts on other orbitals, puts it 0.1 eV above. So the energy of a reaction in which trivalent Mo changes its valence is unsure by a few tenths of an eV per Mo, which can bear on the energy above the hull.", "The gap in r²SCAN+U may be too narrow, but a U on Mo or W can also open a gap in a crystal that is really a metal.", "r²SCAN+U can choose the wrong magnetic order, or give one to a crystal that really has none."], "structure": {"cell": {"a": 5.308, "c": 13.938}, "sites": [["In", "3a", 0, 0, 0], ["In", "3a", 0, 0, 0.4982], ["Al", "3a", 0, 0, 0.7118], ["Mo", "3a", 0, 0, 0.2131], ["O", "9b", 0.0024, 0.3778, 0.4466], ["O", "9b", 0.061, 0.6882, 0.2873]], "relaxed_in": "r²SCAN+U (U = 2.7 eV on Mo)", "starting_structure": "a calculated one from the Alexandria database"}, "ground_state": {"method": "r²SCAN+U", "program": "our DFT code", "energy_above_hull_meV_per_atom": 61, "magnetic_order": "antiferromagnetic"}, "notes_on_the_results": {"notes": ["The anisotropy is not settled, since second variation couldn't be solved, and self-consistent runs alone aren't made for an order of so low a symmetry. The finest k-mesh has 75 points, with a smearing of 0.05 eV."]}, "run_times": {"this_calculation": ["Our DFT code, r²SCAN single point with force-theorem magnetic anisotropy, stopped by an error (20 atoms, 60 k-points, spin-polarised): 49 s on 16 vCPUs (AMD EPYC).", "Our DFT code, r²SCAN single point, 2 runs (20 atoms, spin-polarised): 18 s (60 k-points) and 21 s (75 k-points) on 16 vCPUs (AMD EPYC).", "pymatgen, Ewald sums of magnetic dipoles: 1 s on 4 vCPUs (AMD EPYC).", "Together these used 24 vCPU-minutes."]}}